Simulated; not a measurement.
{"formula": "TiTaB", "space_group": "Cmcm", "property": "relaxed structure and formation energy", "method": {"name": "r²SCAN", "program": "dft", "known_error": "On alloys and other crystals with few anions or none in our tests, it missed measured formation enthalpies by 0.05 eV per atom and volumes by 1.5% on average. Its competing phases and elements may have used any of our builds. Put on one zero, their energies agreed within 0.13 meV per atom in nine of ten, but about one magnetic run in fifty ended in another state."}, "notes": ["A learned potential took the relaxation's first steps, and DFT finished it. No distortion of lower symmetry was looked for, except any that an order of spins or orbitals brings, so the crystal may be unstable against one.", "The values with spin–orbit coupling rest on a further run, with no atom moved. All the others leave it out.", "The hull is built from a list of measured and predicted phases of these elements, in the same method. Most of those were relaxed by a learned potential and then loosely by DFT, which in a few left the potential's cell as it was.", "In our tests the cohesive energies of 22 transition metals missed by 0.4 eV per atom on average, and a compound carries its elements' errors in proportion.", "The states at the Fermi level are averaged over about 0.1 eV.", "The formation energy is relative to ω-Ti (lower in r²SCAN than its usual form), bcc Ta and α-rhombohedral B.", "Our list of phases has no other structure of this formula, so none was compared."], "structure": {"cell": {"a": 3.293, "b": 15.553, "c": 3.075}, "sites": [["Ti", "4c", 0, 0.0799, 0.25], ["Ta", "4c", 0, 0.3047, 0.25], ["B", "4c", 0, 0.4693, 0.25]], "relaxed_in": "r²SCAN", "before_relaxation": {"source": "a calculated one from the Alexandria database", "space_group": "Cmcm", "cell": {"a": 3.299, "b": 15.57, "c": 3.092}, "sites": [["Ti", "4c", 0, 0.0799, 0.25], ["Ta", "4c", 0, 0.3046, 0.25], ["B", "4c", 0, 0.4695, 0.25]]}}, "values": {"formation_energy_eV_per_atom": -0.54, "energy_above_hull_meV_per_atom": 73, "cohesive_energy_eV_per_atom": 6.82, "band_gap_eV": 0.0, "states_at_fermi_level_per_eV_per_atom": 0.91, "unenhanced_sommerfeld_coefficient_mJ_per_K2_per_mol_of_atoms": 2.14, "density_g_per_cm3": 10.11, "volume_Å3_per_atom": 13.12, "magnetic_order": "none", "formation_energy_with_spin_orbit_eV_per_atom": -0.544, "band_gap_with_spin_orbit_eV": 0.0, "states_at_fermi_level_with_spin_orbit_per_eV_per_atom": 0.91, "dimensions_of_bonding": 3, "is_polar": false, "nearest_neighbours_Å": {"B–B": 1.81, "Ti–B": 2.38, "Ta–B": 2.56}, "neighbours": {"Ti": "6 B at 2.38 Å, 5 Ta (4 at 2.88 and 1 at 3.50 Å) and 6 Ti (2 at 2.92, 2 at 3.07 and 2 at 3.29 Å)", "Ta": "1 B at 2.56 Å, 8 Ta (4 at 2.82, 2 at 3.07 and 2 at 3.29 Å) and 5 Ti (4 at 2.88 and 1 at 3.50 Å)", "B": "2 B at 1.81 Å (116° apart), 6 Ti at 2.38 Å and 1 Ta at 2.56 Å"}, "lowest_mixture_of_other_formulas": [{"formula": "Ta3B2", "space_group": "P4/mbm", "share_of_atoms": 0.417, "formation_energy_eV_per_atom": -0.741, "structure_is_from": "the Materials Project"}, {"formula": "TiTaB2", "space_group": "Amm2", "share_of_atoms": 0.333, "formation_energy_eV_per_atom": -0.912, "structure_is_by_analogy": true}, {"formula": "Ti", "share_of_atoms": 0.25}], "energy_above_that_mixture_meV_per_atom": 73}, "notes_on_the_results": {"notes": ["No lower state came from starting with parallel or opposed spins."]}, "run_times": {"relaxation_and_ground_state": ["The learned potential PET-MAD, first guess at the structure, which DFT may not use (6 atoms): 18 s on 4 vCPUs (AMD EPYC).", "r²SCAN single point, 12 runs: from 6 s (6 atoms, 480 k-points, light settings) to 18 s (12 atoms, 216 k-points, spin-polarised, light settings) on 4 vCPUs (AMD EPYC), summing to 2.2 min.", "r²SCAN single point, 5 runs (12 atoms, spin-polarised, light settings): from 6 s to 11 s (both of those: 240 k-points) on 16 vCPUs (AMD EPYC), summing to 45 s.", "r²SCAN relaxation (6 atoms, 480 k-points, 6 steps): 15 s on 4 vCPUs (AMD EPYC).", "r²SCAN single point with band energies (6 atoms, 576 k-points, bands at 456 k-points): 7 s on 16 vCPUs (AMD EPYC).", "r²SCAN single point with density of states (6 atoms, 240 k-points, 1,920-point k-mesh for the density of states): 11 s on 4 vCPUs (AMD EPYC).", "r²SCAN+SOC single point with density of states (6 atoms, 240 k-points, 1,920-point k-mesh for the density of states): 13 s on 16 vCPUs (AMD EPYC).", "Together these used 29 vCPU-minutes."]}}